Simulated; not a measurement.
{"formula": "Ba3Bi2O7", "space_group": "I4/mmm", "property": "electric field gradients and quadrupole couplings", "method": {"name": "r²SCAN", "program": "dft", "known_error": "In our tests on 74 crystals, 83 quadrupole couplings of various elements lay typically 10% from the measured ones, and within 25% four times in five, though small ones can be far off."}, "notes": ["The gradients are for atoms at rest. Vzz is the tensor's principal value of largest size. A coupling is the size of eQVzz/h, for the isotope's tabulated quadrupole moment Q (Stone, IAEA, INDC(NDS)-0833, 2021, and for Bi arXiv:2503.19488). A site's number counts its element's sites in the structure's order. The gradients are calculated with harder PAW data than usual, which can change the gradients at elements other than Bi by about a tenth.", "Spin–orbit coupling is left out, which can move the gradients at and beside Bi. In our tests it moved some heavy elements' by next to nothing, and Bi's in Bi₂Se₃ by over half."], "caution": "The crystal's structure or ground state is in some doubt; see the notes after the results.", "values": {"sites": {"Ba1": {"Vzz_1e21_V_per_m2": 2.28, "asymmetry": 0.0, "isotope": "137Ba", "quadrupole_coupling_size_MHz": 13.0, "highest_NQR_line_MHz": 6.51}, "Ba2": {"Vzz_1e21_V_per_m2": -10.2, "asymmetry": 0.0, "isotope": "137Ba", "quadrupole_coupling_size_MHz": 58.5, "highest_NQR_line_MHz": 29.2}, "Bi": {"Vzz_1e21_V_per_m2": -10.3, "asymmetry": 0.0, "Vzz_axis": "along c (towards a neighbouring O)", "isotope": "209Bi", "quadrupole_coupling_size_MHz": 105, "highest_NQR_line_MHz": 17.6}, "O1": {"Vzz_1e21_V_per_m2": 10.4, "asymmetry": 0.0, "isotope": "17O", "quadrupole_coupling_size_MHz": 6.44, "highest_NQR_line_MHz": 1.93}, "O2": {"Vzz_1e21_V_per_m2": 4.97, "asymmetry": 0.0, "isotope": "17O", "quadrupole_coupling_size_MHz": 3.08, "highest_NQR_line_MHz": 0.924}, "O3": {"Vzz_1e21_V_per_m2": 10.7, "asymmetry": 0.06, "isotope": "17O", "quadrupole_coupling_size_MHz": 6.65, "highest_NQR_line_MHz": 1.99}}}, "structure": {"cell": {"a": 4.376, "c": 22.163}, "sites": [["Ba", "2a", 0, 0, 0], ["Ba", "4e", 0, 0, 0.186], ["Bi", "4e", 0, 0, 0.3998], ["O", "2b", 0, 0, 0.5], ["O", "4e", 0, 0, 0.3006], ["O", "8g", 0, 0.5, 0.0987]], "relaxed_in": "r²SCAN", "starting_structure": "a calculated one from the Alexandria database"}, "ground_state": {"method": "r²SCAN", "program": "dft", "energy_above_hull_meV_per_atom": 21, "magnetic_order": "none"}, "notes_on_the_results": {"notes": ["By Löwdin's projections, Bi's p orbital along the axis of Vzz holds 0.58 electrons, and the two across it 0.56 each on average. These counts move charge from anions to cations, so they compare only between sites with like neighbours, and to about 0.03 electron. In our tests an imbalance of under 0.2 electron followed the gradient poorly.", "At Ba1, Ba2, O1, O2 and O3, a coarser mesh of k-points may change the gradient by up to a quarter, or by 0.04 × 10²¹ V/m² where it is small.", "The remaining notes are on the crystal's structure and ground state.", "The crystal lies 21 meV per atom above another structure of this formula, one built by analogy with a form of Ba₃Sn₂O₇, in space group P2_1/m.", "By the formula's charges, its Bi has a partly filled s shell, so in the real crystal those ions may split into two valences and open a gap. In our tests BaBiO₃, SrBiO₃ and BiO₂ were metals with one Bi site, but had gaps in lower forms with two."]}, "run_times": {"this_property": ["r²SCAN single point with electric field gradients (12 atoms, 1,125 k-points, 800 eV cutoff): 22 s on 16 vCPUs (AMD EPYC).", "r²SCAN single point with electric field gradients (12 atoms, 512 k-points, 800 eV cutoff): 45 s on 4 vCPUs (AMD EPYC).", "r²SCAN single point (12 atoms, 512 k-points): 22 s on 4 vCPUs (AMD EPYC).", "Together these used 10 vCPU-minutes."]}}